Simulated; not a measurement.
{"formula": "C6H9Cl3N2O5Sn", "space_group": "P-1", "property": "spin–orbit splittings at the band edges", "method": {"name": "r²SCAN with spin–orbit coupling", "program": "dft", "known_error": "In our tests on 11 semiconductors with no atom heavier than tellurium, r²SCAN's split-off energies were typically 5% under the measured ones (in Carrier and Wei, arXiv:cond-mat/0403409), while its gaps are usually too narrow, and its spin splittings have had only one test against measurement (Sakano et al., arXiv:1205.3005)."}, "notes": ["The bands, and so the gap, were made self-consistent with spin–orbit coupling, with no atom moved.", "The crystal has an inversion, which with time reversal keeps every level twofold, so no band's spins are split.", "Coordinates of k are in the reciprocal axes of the conventional cell.", "The remaining notes are on the crystal's structure and ground state.", "In a crystal of molecules, the gap in r²SCAN+rVV10 was typically 35 to 45% narrower than by G₀W₀ in our tests."], "structure": {"cell": {"a": 7.348, "b": 7.945, "c": 11.236, "alpha": 81.25, "beta": 83.23, "gamma": 86.16}, "sites": [["N", "2i", 0.1964, 0.3231, 0.426], ["N", "2i", 0.2364, 0.5768, 0.3356], ["H", "2i", 0.0467, 0.4009, 0.1744], ["H", "2i", 0.1421, 0.2139, 0.8569], ["H", "2i", 0.2028, 0.2255, 0.2087], ["H", "2i", 0.1767, 0.1964, 0.4405], ["H", "2i", 0.2581, 0.6741, 0.2659], ["H", "2i", 0.2272, 0.3637, 0.6074], ["H", "2i", 0.2797, 0.6931, 0.4903], ["H", "2i", 0.2849, 0.4219, 0.1311], ["H", "2i", 0.3707, 0.2196, 0.8542], ["Sn", "2i", 0.3035, 0.9301, 0.7729], ["C", "2i", 0.1587, 0.8039, 0.0183], ["C", "2i", 0.1834, 0.3634, 0.2011], ["C", "2i", 0.2043, 0.4197, 0.3176], ["C", "2i", 0.226, 0.4184, 0.5138], ["C", "2i", 0.2516, 0.5795, 0.4561], ["C", "2i", 0.3694, 0.8033, 0.0196], ["O", "2i", 0.0665, 0.745, 0.1121], ["O", "2i", 0.0967, 0.8681, 0.9187], ["O", "2i", 0.2665, 0.1813, 0.8163], ["O", "2i", 0.4345, 0.7405, 0.1134], ["O", "2i", 0.4603, 0.871, 0.9221], ["Cl", "2i", 0.0732, 0.0043, 0.6387], ["Cl", "2i", 0.3396, 0.6359, 0.7448], ["Cl", "2i", 0.431, 0.9728, 0.3529]], "relaxed_in": "r²SCAN+rVV10", "starting_structure": "a measured one from the Crystallography Open Database"}, "values": {"r²SCAN_gap_without_the_coupling_eV": 3.28, "r²SCAN_gap_with_the_coupling_eV": 3.29, "valence_top_at": "zone-boundary point k = (0, 0.5, 0)", "conduction_bottom_at": "Γ", "valence_spin_splitting_meV": 0, "valence_spin_splitting_coefficient_α_eV_Å": 0, "conduction_spin_splitting_meV": 0, "conduction_spin_splitting_coefficient_α_eV_Å": 0}, "ground_state": {"method": "r²SCAN+rVV10", "program": "dft", "energy_above_hull_meV_per_atom": 133, "magnetic_order": "none"}, "notes_on_the_results": {"notes": ["Without the coupling, neither edge is a threefold level that lies clear of the other bands, so no split-off energy is given."]}, "run_times": {"this_property": ["r²SCAN single point, 2 runs (52 atoms): 19 s (18 k-points) and 29 s (72 k-points) on 16 vCPUs (Intel Xeon).", "r²SCAN single point with band energies, 2 runs (52 atoms, 18 k-points): 10 s (bands at 29 k-points) and 55 s (bands at 94 k-points) on 16 vCPUs.", "r²SCAN+SOC single point with band energies (52 atoms, 18 k-points, with a search for the band edges over many further k-points): 55 s on 16 vCPUs (Intel Xeon).", "Together these used 45 vCPU-minutes."]}}